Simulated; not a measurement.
{"formula": "K2Tl2OsO6", "space_group": "C2/m", "property": "orbital make-up of the electronic states", "method": {"name": "r²SCAN, with Löwdin's projections of the states", "program": "our DFT code", "known_error": "In our tests on 61 crystals, our DFT code and VASP agreed within 0.05 eV on a centre and 1 point on a share nine times in ten, but another choice of orbitals often changes a share by 10 to 60% of itself, and typically moves a centre by 0.1 eV, or by 0.3 for an early metal's d and 0.7 for a metal's p."}, "notes": ["Our DFT code projects the states on free atoms' orbitals, made orthogonal by Löwdin's method, and our own script averages over energy, so counts and shares are approximate.", "A shell's centre is the mean energy of the middle 80% of its filled states, over all its element's atoms, and its marks are the means around their 10% and 90% points. Its count includes its share of the bonds, so a formally empty shell has one too.", "What a shell has below the lowest energy that is counted, as in the 2s bands of N, O and F, is left out, so its count can be short.", "Energies are from the valence-band top, and states are counted down to −12 eV, or −17 for K 3p and Tl 6s. A shell may have gaps between its marks, so its centre is a mean and needn't be a level. Weight in a distant band can pull a mark far out, and the centre too.", "The shares of the highest filled and the lowest empty state are means over any states that are degenerate with them. Those within 0.3 eV can differ, since a flatter band nearby can outweigh that state.", "The rest of the states lies in shells that aren't named, such as most elements' outer s, or in no orbital, as between the atoms. Most metals' empty p shells aren't projected on, so their neighbours' counts and shares take in part of that weight.", "These states are calculated without spin–orbit coupling, which would split Os 5d and Tl 6p."], "values": {"filled_shells": {"K 3p": {"electrons_per_atom": 5.9, "centre_eV": -12.68, "lower_mark_eV": -12.9, "upper_mark_eV": -12.5}, "Tl 6s": {"electrons_per_atom": 1.6, "centre_eV": -3.86, "lower_mark_eV": -6.6, "upper_mark_eV": -0.7}, "Tl 6p": {"electrons_per_atom": 0.6, "centre_eV": -2.98, "lower_mark_eV": -6.3, "upper_mark_eV": -0.8}, "Os 5d": {"electrons_per_atom": 4.7, "centre_eV": -5.99, "lower_mark_eV": -6.6, "upper_mark_eV": -3.6}, "O 2p": {"electrons_per_atom": 4.8, "centre_eV": -2.85, "lower_mark_eV": -6.2, "upper_mark_eV": -1.1}}, "shares_within_0.3_eV_of_the_valence_band_top_percent": {"O 2p": 55, "Tl 6s": 30, "Tl 6p": 10, "Os 5d": 3, "the rest": 2}, "shares_within_0.3_eV_of_the_conduction_band_bottom_percent": {"Os 5d": 44, "O 2p": 42, "Tl 6p": 9, "Tl 6s": 1, "the rest": 4}, "shares_of_the_highest_filled_state_percent": {"O 2p": 50, "Tl 6s": 40, "Tl 6p": 9, "the rest": 1}, "shares_of_the_lowest_empty_state_percent": {"Os 5d": 48, "O 2p": 37, "Tl 6p": 11, "the rest": 3}}, "structure": {"cell": {"a": 6.536, "b": 10.741, "c": 6.057, "beta": 105.24}, "sites": [["K", "4g", 0, 0.3446, 0], ["Tl", "4h", 0, 0.1624, 0.5], ["Os", "2a", 0, 0, 0], ["O", "4i", 0.1673, 0, 0.7818], ["O", "8j", 0.1699, 0.1217, 0.1689]], "relaxed_in": "r²SCAN", "starting_structure": "a calculated one from the Alexandria database"}, "ground_state": {"method": "r²SCAN", "program": "our DFT code", "energy_above_hull_meV_per_atom": 36, "magnetic_order": "none"}, "notes_on_the_results": {"notes": ["The highest energy at which K 3p holds most of the states is −12.44 eV, and the next band begins 1.75 eV above that.", "The remaining notes are on the crystal's structure and ground state.", "At its size, the gap in r²SCAN is typically 20 to 40% too narrow, by our tests, and can be under half the real one."]}, "run_times": {"this_property": ["Our DFT code, r²SCAN single point with density of states (11 atoms, 180 k-points, 10×10×10 k-mesh for the density of states): 27 s on 16 vCPUs (Intel Xeon)."]}}